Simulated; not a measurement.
{"formula": "SnGe7Te8", "space_group": "R3m", "property": "a calculation that gave no result", "of": {"calculation": "a search for hops in a learned potential", "settings": {"ion": "Sn", "by": "interstitial"}}, "method": {"name": "a search for hops in a learned potential, for the crystal as relaxed in r²SCAN+rVV10", "program": "UPET 0.3.1, and the DFT code"}, "caution": "The crystal's structure or ground state is in some doubt; see the notes after the results.", "structure": {"cell": {"a": 8.415, "c": 21.837}, "sites": [["Sn", "3a", 0, 0, 0], ["Ge", "3a", 0, 0, 0.4979], ["Ge", "9b", 0.1672, 0.8328, 0.3267], ["Ge", "9b", 0.1662, 0.8338, 0.8279], ["Te", "3a", 0, 0, 0.2611], ["Te", "3a", 0, 0, 0.7614], ["Te", "9b", 0.1619, 0.8381, 0.5923], ["Te", "9b", 0.1685, 0.8315, 0.0964]], "relaxed_in": "r²SCAN+rVV10", "starting_structure": "an ordered model of a disordered alloy, made by putting other elements into a structure from the Materials Project or the Crystallography Open Database and relaxing it with the learned potential PET-OMat"}, "ground_state": {"method": "r²SCAN+rVV10", "program": "dft", "energy_above_hull_meV_per_atom": 30, "magnetic_order": "none"}, "notes_on_the_results": {"notes": ["No barrier is given for interstitial Sn, since the search in the learned potential failed to reach the saddle of a hop that may decide the barrier, and a second search, in PET-OMat, gave no sound path either. So DFT had no sound path to calculate. The search ran in the learned potential PET-MAD, in a supercell of 64 atoms that repeats every 12.1 Å, with the crystal's lattice held. The interstitial and its saddles were then relaxed again in a cell of 256 atoms (20.8 Å), whose energies are given. The potential has no notion of charge. The interstitial can rest in several forms. Form A is at (0.00, 0.00, 0.35), with 3 Ge at 2.85 Å and 4 Te at 2.87 to 3.17 Å. Form B, which is 0.25 eV higher, is at (0.00, 0.00, 0.66), with 3 Ge at 2.87 Å and 4 Te at 2.95 to 3.11 Å. Form C, which is 0.04 eV higher, is at (0.33, 0.67, 0.52), with 3 Ge at 2.84 Å and 4 Te at 2.85 to 3.22 Å. Form D, which is 0.27 eV higher, is at (0.67, 0.33, 0.48), with 3 Ge at 2.87 Å and 4 Te at 3.00 to 3.17 Å. Energies are counted from the interstitial's lowest form. The interstitial's lowest hops are one from form A to form C, of 6.05 Å along ⟨2 −2 1⟩, with its saddle at 0.75 eV (1.13 in the smaller cell); one from form B to form D, of 6.22 Å along ⟨2 −2 1⟩, at 0.90 eV (1.26 in the smaller cell); one from form A to form C, of 6.06 Å along ⟨2 −2 1⟩, at 0.94 eV (1.26 in the smaller cell); one from form A to form D, of 5.58 Å, at 0.94 eV (1.24 in the smaller cell); one from form C to form D, in which 2 atoms move together, by 3.25 and 3.16 Å, at 1.32 eV. Of 15 candidate hops, 9 were followed to a saddle, and 1 of those proved to be several hops in a row. As the potential relaxes them, without DFT, the hops that it followed to a saddle cross the crystal in the ab plane at 0.75 eV, which fails a check and may be far off. That figure doesn't count as a value. Halfway along, and roughly relaxed by the potential in the smaller cell, one hop whose saddle wasn't reached lies at 0.22 eV. The search broke down there, so that is no result. Its band had its highest image at 15.77 eV when given up, which is no result either. The search was then repeated with PET-OMat as the potential. As the potential relaxes them, without DFT, the hops that it followed to a saddle cross the crystal in the ab plane at 0.75 eV, which fails a check and may be far off. That figure doesn't count as a value. Every barrier, place, length and energy here, but the perfect crystal's, comes from structures that the learned potential relaxed and DFT didn't. Fixed settings of the search for hops, unless a run says otherwise: BFGS relaxes the defect's forms to 0.015 eV/Å or for 150 steps, whichever comes first. Each hop is first relaxed halfway along, in up to 5 of the roomiest ways past the atoms in between. Only hops that may bear on a barrier, and a few more, get a band, by one of those ways. Another way gets one only if its middle lies below that band's top, so a lower way can be missed. A band starts with 5 to 9 images between its ends, and has springs of 1 eV/Å² and the improved tangent. FIRE moves it to 0.3 eV/Å or for 25 steps, and then, with its top image climbing and looser limits for the others, to 0.04 eV/Å or for 80 steps. A band that passes a resting place is split there. A top image that hasn't settled is then moved on its own, by BFGS. A hop is given up if its ends relax to other places, if over 0.12 eV/Å is left on its top image, or if an atom jumps over 2.2 Å between images. In a larger cell BFGS relaxes each form and saddle to 0.01 eV/Å or for 110 steps, with a saddle kept from moving along its band. Any band still running 120 minutes into the search is stopped, and so is any relaxation at 180 minutes. Within one search, any second potential only recalculates the energies, with no atom moved, and its figures aren't given here.", "The remaining notes are on the crystal's structure and ground state.", "In r²SCAN+rVV10, a gap as narrow as this crystal's is often half the real one, or less."]}, "run_times": {"this_calculation": ["The learned potential PET-MAD, relaxations and nudged elastic bands for an interstitial's hops, then single points of the smaller cell in PET-OMat (65 atoms, at least 9 paths, minima and saddles relaxed again with 257 atoms): 66 min on 16 vCPUs (AMD EPYC).", "The learned potential PET-OMat, relaxations and nudged elastic bands for an interstitial's hops, then single points of the smaller cell in PET-MAD (65 atoms, at least 10 paths, minima and saddles relaxed again with 257 atoms): 58 min on 16 vCPUs (AMD EPYC).", "Together these used 33 vCPU-hours."]}}